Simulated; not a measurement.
{"molecule": "Si(OMe)3(dmae)", "what": "How (2-dimethylaminoethoxy)trimethoxysilane ionises, takes up an electron and breaks into ions, in the gas", "formula": "C7H19NO4Si", "ligands": {"OMe": "methoxo", "dmae": "2-dimethylaminoethoxo"}, "about": "Each species is calculated as one molecule in vacuum, in its lowest form found. Molecules are chosen to fill series, and some have never been made.", "series": ["The ions of Si(dmae)X3, in the gas", "The ions of Si(OMe)3X, in the gas", "Ions by the loss of X from Si(dmae)X3, in the gas", "Ions by the loss of OMe from Si(OMe)3X, in the gas", "Ions by the loss of dmae from Si(dmae)X3, in the gas", "Ions by the loss of X from Si(OMe)3X, in the gas"], "method": {"program": "PySCF 2.15.1, with density fitting. Our own code converges most of its orbitals, by direct minimisation, moves the atoms, and does some of its sums in a faster order.", "structures": "Relaxed in ωB97X-D3(BJ) and def2-TZVP (def2-SVP on C and H past 12 atoms), with core potentials beyond Kr, and with diffuse s and p functions for an anion. Differences of its forces gave the harmonic vibrations. Hirshfeld's charges and spins rest on spherical, spin-restricted Hartree–Fock atoms in their ground configurations, with fractional fillings.", "search": "A neutral's shapes, conformers and spins were searched with the learned potential OrbMol-v2, and then with DFT. Each ion was relaxed in its likely spins, first in def2-SVP, from the neutral's structure, from forms that the potential proposed and, with up to 8 atoms, from stretched and bent ones. It's the lowest form that any start reached, even if its bonds changed. Other isomers weren't searched for, and may lie lower. dmae⁺ was also given a start with a hydrogen moved on to its N. For dmae⁺, a low form with other bonds that the search had passed over was then tried in ωB97M-V. Whatever its spin, such a further form is given only if, with the shared terms, it's over 0.05 eV below the first in ωB97M-V, and below it in another functional too.", "energies": "Differences of single points on those structures, with all electrons and scalar relativity (X2C), in x2c-TZVPPall with diffuse s, p and d functions (on H, x2c-TZVPall with a diffuse s). Each electronic state is the lowest found in ωB97X-D3(BJ), and the other methods start from it. Open shells are unrestricted, and so is a singlet where that was found to lower it. The main method is ωB97M-V, whose VV10 term is added after convergence, and B2GP-PLYP is a double hybrid. Each species has the spin that is lowest in ωB97M-V, unless all three other functionals put another lower. PBE0, and r²SCAN more so, tend to spread a hole or an extra electron too widely, which makes such ions too stable. An anion counts only if it holds its electron, in ωB97M-V and at its own structure, since the energy of one that doesn't depends on the basis.", "shared_terms": "Every method's value includes the same spin–orbit shift, from two-component X2C with Boettger's screening, in a split-valence basis, with 30% exact and 70% non-collinear Slater exchange, whose spin part is scaled where a transition metal's spin would otherwise change. In tests that scaling itself lowered a state by up to 0.14 eV (2% of an ionisation energy), and which states had it isn't recorded. The shift can also miss much of a degenerate level's lowering, which matters most in small radicals of heavy metals. Adiabatic values and thresholds are for 0 K, with the same unscaled zero-point energies. Vertical ones have none. An affinity is positive where the anion lies below the neutral.", "neutrals_whose_search_was_refined_in_PBE0-D3(BJ)_in_dft": ["Si(OMe)3(dmae)", "OCH3", "Si(OMe)3", "dmae"]}, "checks_against_measurements": ["On 58 measured vertical ionisation energies of main-group molecules (all closed-shell, and mostly halides, hydrides and organics), ωB97M-V is off by a mean of 0.14 eV (1.3%), which passes the limit of 3% that was set beforehand, as do its trends. It had no case like this one, so this counts as unchecked.", "On 34 measured adiabatic ionisation energies of main-group molecules (mostly small hydrides, halides and alkyls, and none of Ga, In, Sn or Zn), ωB97M-V is off by a mean of 0.16 eV (1.6%), which passes the limit of 3% that was set beforehand, as do its trends. It had no case like this one, so this counts as unchecked.", "On 16 measured thresholds of dissociative ionisation (of halomethanes, three hydrides and three carbonyls), ωB97M-V is off by a mean of 0.25 eV (2.1%), which passes the limit of 3% that was set beforehand, as do its trends. It had no case like this one, so this counts as unchecked.", "Vertical affinities and the other thresholds have no check of their own."], "check_of_the_search": "120 of these molecules, of up to 25 atoms, were drawn at random and calculated again from other starts, with twice the search. Of 63 main-group ones, 59 kept their ionisation energies and adiabatic affinity within 0.05 eV (about 0.5% of an ionisation energy), and in 1 a value changed by over 0.2 eV or only one search found the ion. Of 57 with a transition metal, 54 kept their ionisation energies and adiabatic affinity within 0.05 eV (about 0.5% of an ionisation energy), and in none a value changed by over 0.2 eV or only one search found the ion.", "check_in_a_second_code": "Psi4 1.11 repeated ωB97M-V's single points for 56 small molecules drawn at random, from its own first guess and with no search for the electronic state. Of 99 adiabatic ionisation energies and affinities, 88 agree within 0.02 eV (about 0.2% of an ionisation energy, or 1% of an affinity), and 9 differ by over 0.1 eV. In 8 of those Psi4's total energies are the higher, as they would be if it stopped in a higher state. The median difference is 0.3 meV. ", "ionisation": {"vertical_ionisation_energy": {"eV": {"ωB97M-V": 8.18, "PBE0-D3(BJ)": 7.93, "r²SCAN-D4": 7.69, "B2GP-PLYP-D3(BJ)": 8.15}, "agreement": "They agree on its sign, and span 0.49 eV (6% of ωB97M-V's).", "of_which_eV": {"spin–orbit": 0.0}}, "adiabatic_ionisation_energy": {"eV": {"ωB97M-V": 7.29, "PBE0-D3(BJ)": 7.08, "r²SCAN-D4": 6.99, "B2GP-PLYP-D3(BJ)": 7.23}, "agreement": "They agree on its sign, and span 0.30 eV (4% of ωB97M-V's).", "of_which_eV": {"zero-point": -0.02, "spin–orbit": 0.0}}, "the_ion's_relaxation_from_the_neutral's_structure_in_ωB97M-V_eV": -0.87, "the_orbital_that_is_emptied_in_ωB97M-V": {"percent_on": {"N 2p": 64, "H 1s": 20, "C 2p": 6, "O 2p": 4}, "rms_radius_Å": 1.6, "without_that_electron_it_is_a": "doublet"}}, "attachment": {"notes": ["At the neutral's structure, Si(OMe)3(dmae)⁻ isn't bound in these calculations, so no vertical affinity is given.", "No form of Si(OMe)3(dmae)⁻ was found that holds its electron and lies less than 1 eV above Si(OMe)3(dmae), in ωB97X-D3(BJ) and without zero-point energy."]}, "breaking": {"a_threshold_is": "The least energy that an electron has to bring, for two parts at rest in their lowest forms. An ion can appear later than that, since no barrier or rate of breaking is calculated, and attachment happens only at the molecule's resonances, which aren't calculated either. A negative threshold means that the step gives out energy. To break a bond into neutrals or an ion pair, an electron usually has to excite the molecule first, which can take several eV more than the energy given. Only the breaks that are listed were calculated, and another, such as one within a ligand or the loss of H2 or HX, may need less.", "breaks": [{"parts": [{"species": "Si(OMe)2(dmae)", "name": "(2-dimethylaminoethoxo)dimethoxosilicon", "spins": {"Si(OMe)2(dmae)": "doublet", "Si(OMe)2(dmae)⁺": "singlet", "Si(OMe)2(dmae)⁻": "singlet"}, "in_ωB97M-V_eV": {"adiabatic ionisation energy": 3.75, "adiabatic electron affinity, to Si(OMe)2(dmae)⁻ (rearranged)": 1.39}, "notes": ["Si(OMe)2(dmae)⁻ has 1 stretched or broken Si–N bond (4.32 Å)."]}, {"species": "OCH3", "name": "methoxy radical", "spins": {"OCH3": "doublet", "OCH3⁺": "singlet", "OCH3⁻": "singlet"}, "in_ωB97M-V_eV": {"adiabatic ionisation energy, to OCH3⁺ (rearranged)": 7.17, "adiabatic electron affinity": 1.46}, "notes": ["OCH3⁺ has 1 stretched or broken C–H bond (1.89 Å) and 1 new O–H contact at a bonding distance (0.98 Å).", "In the search's def2-SVP, the lowest form with the neutral's bonds is a triplet 3.5 eV higher, which may not be a minimum."]}], "thresholds": [{"bond dissociation energy at 0 K": "Si(OMe)3(dmae) → Si(OMe)2(dmae) + OCH3", "eV": {"ωB97M-V": 5.18, "PBE0-D3(BJ)": 4.82, "r²SCAN-D4": 4.75, "B2GP-PLYP-D3(BJ)": 5.15}, "agreement": "They agree on its sign, and span 0.43 eV (8% of ωB97M-V's).", "of_which_eV": {"zero-point": -0.16, "spin–orbit": 0.0}}, {"dissociative ionisation": "e⁻ + Si(OMe)3(dmae) → Si(OMe)2(dmae)⁺ + OCH3 + 2 e⁻", "eV": {"ωB97M-V": 8.93, "PBE0-D3(BJ)": 8.77, "r²SCAN-D4": 8.81, "B2GP-PLYP-D3(BJ)": 8.91}, "agreement": "They agree on its sign, and span 0.16 eV (2% of ωB97M-V's).", "of_which_eV": {"zero-point": -0.07, "spin–orbit": 0.0}, "dissociation_energy_of_Si(OMe)3(dmae)⁺_into_these_in_ωB97M-V_eV": 1.64}, {"dissociative ionisation": "e⁻ + Si(OMe)3(dmae) → Si(OMe)2(dmae) + OCH3⁺ (rearranged) + 2 e⁻", "eV": {"ωB97M-V": 12.36, "PBE0-D3(BJ)": 12.18, "r²SCAN-D4": 12.19, "B2GP-PLYP-D3(BJ)": 12.33}, "agreement": "They agree on its sign, and span 0.18 eV (1% of ωB97M-V's).", "of_which_eV": {"zero-point": -0.05, "spin–orbit": 0.0}, "dissociation_energy_of_Si(OMe)3(dmae)⁺_into_these_in_ωB97M-V_eV": 5.07}, {"dissociative attachment": "e⁻ + Si(OMe)3(dmae) → Si(OMe)2(dmae)⁻ (rearranged) + OCH3", "eV": {"ωB97M-V": 3.79, "PBE0-D3(BJ)": 3.68, "r²SCAN-D4": 3.7, "B2GP-PLYP-D3(BJ)": 3.98}, "agreement": "They agree on its sign, and span 0.30 eV (8% of ωB97M-V's).", "of_which_eV": {"zero-point": -0.28, "spin–orbit": 0.0}}, {"dissociative attachment": "e⁻ + Si(OMe)3(dmae) → Si(OMe)2(dmae) + OCH3⁻", "eV": {"ωB97M-V": 3.72, "PBE0-D3(BJ)": 3.44, "r²SCAN-D4": 3.36, "B2GP-PLYP-D3(BJ)": 3.65}, "agreement": "They agree on its sign, and span 0.36 eV (10% of ωB97M-V's).", "of_which_eV": {"zero-point": -0.19, "spin–orbit": 0.0}}, {"ion pair": "e⁻ + Si(OMe)3(dmae) → Si(OMe)2(dmae)⁺ + OCH3⁻ + e⁻", "eV": {"ωB97M-V": 7.47, "PBE0-D3(BJ)": 7.4, "r²SCAN-D4": 7.43, "B2GP-PLYP-D3(BJ)": 7.41}, "agreement": "They agree on its sign, and span 0.07 eV (1% of ωB97M-V's).", "of_which_eV": {"zero-point": -0.1, "spin–orbit": 0.0}}]}, {"parts": [{"species": "Si(OMe)3", "name": "trimethoxosilicon", "spins": {"Si(OMe)3": "doublet", "Si(OMe)3⁺": "singlet", "Si(OMe)3⁻": "singlet"}, "in_ωB97M-V_eV": {"adiabatic ionisation energy": 5.95, "adiabatic electron affinity": 1.53}}, {"species": "dmae", "name": "2-dimethylaminoethoxyl radical", "spins": {"dmae": "doublet", "dmae⁺": "singlet", "dmae⁻": "singlet"}, "in_ωB97M-V_eV": {"adiabatic ionisation energy, to dmae⁺ (rearranged)": 4.69, "adiabatic electron affinity": 1.74}, "notes": ["dmae⁺ has 1 stretched or broken C–H bond (2.31 Å) and 1 new N–H contact at a bonding distance (1.03 Å).", "In the search's def2-SVP, the lowest form with the neutral's bonds is a triplet 3.1 eV higher, which may not be a minimum."]}], "thresholds": [{"bond dissociation energy at 0 K": "Si(OMe)3(dmae) → Si(OMe)3 + dmae", "eV": {"ωB97M-V": 5.41, "PBE0-D3(BJ)": 4.96, "r²SCAN-D4": 4.78, "B2GP-PLYP-D3(BJ)": 5.4}, "agreement": "They agree on its sign, and span 0.63 eV (12% of ωB97M-V's).", "of_which_eV": {"zero-point": -0.18, "spin–orbit": 0.0}}, {"dissociative ionisation": "e⁻ + Si(OMe)3(dmae) → Si(OMe)3⁺ + dmae + 2 e⁻", "eV": {"ωB97M-V": 11.36, "PBE0-D3(BJ)": 11.13, "r²SCAN-D4": 11.0, "B2GP-PLYP-D3(BJ)": 11.37}, "agreement": "They agree on its sign, and span 0.37 eV (3% of ωB97M-V's).", "of_which_eV": {"zero-point": -0.12, "spin–orbit": 0.0}, "dissociation_energy_of_Si(OMe)3(dmae)⁺_into_these_in_ωB97M-V_eV": 4.08}, {"dissociative ionisation": "e⁻ + Si(OMe)3(dmae) → Si(OMe)3 + dmae⁺ (rearranged) + 2 e⁻", "eV": {"ωB97M-V": 10.1, "PBE0-D3(BJ)": 9.86, "r²SCAN-D4": 9.85, "B2GP-PLYP-D3(BJ)": 9.95}, "agreement": "They agree on its sign, and span 0.25 eV (2% of ωB97M-V's).", "of_which_eV": {"zero-point": -0.04, "spin–orbit": 0.0}, "dissociation_energy_of_Si(OMe)3(dmae)⁺_into_these_in_ωB97M-V_eV": 2.81}, {"dissociative attachment": "e⁻ + Si(OMe)3(dmae) → Si(OMe)3⁻ + dmae", "eV": {"ωB97M-V": 3.88, "PBE0-D3(BJ)": 3.66, "r²SCAN-D4": 3.56, "B2GP-PLYP-D3(BJ)": 4.1}, "agreement": "They agree on its sign, and span 0.54 eV (14% of ωB97M-V's).", "of_which_eV": {"zero-point": -0.25, "spin–orbit": 0.0}}, {"dissociative attachment": "e⁻ + Si(OMe)3(dmae) → Si(OMe)3 + dmae⁻", "eV": {"ωB97M-V": 3.68, "PBE0-D3(BJ)": 3.4, "r²SCAN-D4": 3.28, "B2GP-PLYP-D3(BJ)": 3.58}, "agreement": "They agree on its sign, and span 0.40 eV (11% of ωB97M-V's).", "of_which_eV": {"zero-point": -0.23, "spin–orbit": 0.0}}, {"ion pair": "e⁻ + Si(OMe)3(dmae) → Si(OMe)3⁻ + dmae⁺ (rearranged) + e⁻", "eV": {"ωB97M-V": 8.57, "PBE0-D3(BJ)": 8.55, "r²SCAN-D4": 8.63, "B2GP-PLYP-D3(BJ)": 8.66}, "agreement": "They agree on its sign, and span 0.11 eV (1% of ωB97M-V's).", "of_which_eV": {"zero-point": -0.11, "spin–orbit": 0.0}}]}], "notes": ["In ωB97M-V the lowest dissociative ionisation here is e⁻ + Si(OMe)3(dmae) → Si(OMe)2(dmae)⁺ + OCH3 + 2 e⁻, at 8.93 eV. It's the lowest in the other methods too.", "In ωB97M-V the lowest dissociative attachment here is e⁻ + Si(OMe)3(dmae) → Si(OMe)3 + dmae⁻, at 3.68 eV. It's the lowest in the other methods too."]}, "structures": [{"species": "Si(OMe)3(dmae)", "spin": "singlet", "in_ωB97X-D3(BJ)": {"parts": [{"part": "Si", "count": 1, "Hirshfeld_charge_e": 0.54}, {"part": "OMe", "count": 3, "distances_Å": {"Si–O": 1.631}, "Hirshfeld_charge_e": -0.14}, {"part": "dmae", "count": 1, "distances_Å": {"Si–O": 1.632, "Si–N": 3.059}, "Hirshfeld_charge_e": -0.1}], "angles_degrees": {"N–Si–O": [70, 74, 76, 172], "O–Si–O": [104, 105, 108, 110, 112, 117]}, "zero_point_energy_eV": 7.514, "atoms_Å": "Si 0.000 0.000 0.000; C -2.152 1.562 0.314; O -0.746 1.435 0.209; H -2.547 0.926 1.123; H -2.652 1.279 -0.628; H -2.390 2.614 0.536; C 0.987 0.403 -2.450; O 0.171 -0.369 -1.588; H 0.940 -0.034 -3.459; H 0.635 1.449 -2.504; H 2.036 0.404 -2.111; C -0.710 -2.568 0.271; O -0.920 -1.206 0.596; H 0.255 -2.928 0.670; H -1.518 -3.161 0.728; H -0.719 -2.728 -0.819; O 1.526 0.123 0.566; C 1.955 0.859 1.697; C 1.399 0.274 2.986; N -0.050 0.393 3.034; C -0.490 1.714 3.444; C -0.685 -0.656 3.808; H 3.056 0.818 1.717; H 1.659 1.916 1.588; H 1.663 -0.795 3.010; H 1.891 0.755 3.861; H -0.197 1.954 4.490; H -1.586 1.780 3.370; H -0.069 2.481 2.779; H -0.401 -1.639 3.406; H -1.779 -0.566 3.722; H -0.418 -0.622 4.887"}}, {"species": "Si(OMe)3(dmae)⁺", "spin": "doublet", "⟨S²⟩_in_ωB97M-V": 0.75, "starts_relaxed": {"by the learned potential": 35, "by DFT": 3}, "in_ωB97X-D3(BJ)": {"parts": [{"part": "Si", "count": 1, "Hirshfeld_charge_e": 0.56, "Hirshfeld_spin": 0.0}, {"part": "OMe", "count": 1, "distances_Å": {"Si–O": 1.636}, "Hirshfeld_charge_e": -0.1, "Hirshfeld_spin": 0.0}, {"part": "OMe", "count": 1, "distances_Å": {"Si–O": 1.611}, "Hirshfeld_charge_e": -0.09, "Hirshfeld_spin": 0.0}, {"part": "OMe", "count": 1, "distances_Å": {"Si–O": 1.621}, "Hirshfeld_charge_e": -0.09, "Hirshfeld_spin": 0.0}, {"part": "dmae", "count": 1, "distances_Å": {"Si–O": 1.648, "Si–N": 3.651}, "Hirshfeld_charge_e": 0.71, "Hirshfeld_spin": 0.99}], "angles_degrees": {"N–Si–O": [50, 72, 84, 162], "O–Si–O": [104, 109, 112, 115]}, "zero_point_energy_eV": 7.493, "atoms_Å": "Si 0.000 0.000 0.000; C -1.807 1.922 -0.412; O -0.651 1.470 0.304; H -2.681 1.299 -0.170; H -1.632 1.888 -1.498; H -2.007 2.962 -0.117; C 1.306 0.380 -2.330; O 0.312 -0.285 -1.555; H 1.329 -0.086 -3.325; H 1.068 1.450 -2.443; H 2.300 0.275 -1.866; C -1.184 -2.450 -0.025; O -1.011 -1.146 0.540; H -0.386 -3.126 0.321; H -2.157 -2.837 0.308; H -1.166 -2.404 -1.124; O 1.367 -0.022 0.920; C 1.954 1.040 1.613; C 1.836 0.805 3.137; N 0.449 0.755 3.544; C -0.215 -0.514 3.694; C -0.337 1.967 3.520; H 3.033 1.083 1.389; H 1.503 2.008 1.344; H 2.314 -0.147 3.402; H 2.326 1.635 3.670; H -0.550 -0.846 2.686; H -1.093 -0.406 4.343; H 0.487 -1.260 4.088; H 0.303 2.835 3.724; H -1.154 1.897 4.250; H -0.763 2.060 2.501"}}], "run_times": ["ωB97X-D3(BJ) relaxations of a neutral species, with its vibrations, and its single points in four functionals and with spin–orbit coupling, and its ions at that structure, its Hartree–Fock orbitals and its dipole in small fields, in PySCF, 2 runs (27 to 32 atoms): 2,072 to 2,496 s each on 16 vCPUs (AMD EPYC).", "search over the ions' shapes, conformers and spins, with the learned potential OrbMol-v2, 5 runs (5 to 32 atoms): 34 to 400 s each on 4 vCPUs (AMD EPYC).", "ωB97X-D3(BJ) relaxations of a cation, with its vibrations, and its single points in four functionals and with spin–orbit coupling, in PySCF, 2 runs (27 to 32 atoms): 1,054 to 3,576 s each on 16 vCPUs (AMD EPYC, Intel Xeon).", "ωB97X-D3(BJ) relaxations of an anion, in PySCF (32 atoms): 1,229 s on 16 vCPUs (AMD EPYC).", "search over shapes, conformers and spins, with the learned potential OrbMol-v2 (27 atoms): 144 s on 4 vCPUs (AMD EPYC).", "ωB97X-D3(BJ) relaxations of an anion, with its vibrations, and its single points in four functionals and with spin–orbit coupling, in PySCF (27 atoms): 1,956 s on 16 vCPUs (AMD EPYC).", "ωB97X-D3(BJ) relaxations of a neutral species, with its vibrations, and its single points in four functionals and with spin–orbit coupling, and its ions at that structure, its Hartree–Fock orbitals and its dipole in small fields, in PySCF (5 atoms): 64 s on 4 vCPUs (AMD EPYC).", "ωB97X-D3(BJ) relaxations of a cation, with its vibrations, and its single points in four functionals and with spin–orbit coupling, in PySCF (5 atoms): 71 s on 4 vCPUs (AMD EPYC).", "ωB97X-D3(BJ) relaxations of an anion, with its vibrations, and its single points in four functionals and with spin–orbit coupling, in PySCF (5 atoms): 70 s on 4 vCPUs (AMD EPYC).", "ωB97X-D3(BJ) relaxations of a neutral species, with its vibrations, and its single points in four functionals and with spin–orbit coupling, and its ions at that structure, its Hartree–Fock orbitals and its dipole in small fields, in PySCF, 2 runs (16 atoms): 677 to 694 s each on 8 vCPUs (AMD EPYC, Intel Xeon).", "ωB97X-D3(BJ) relaxations of a cation, with its vibrations, and its single points in four functionals and with spin–orbit coupling, in PySCF, 2 runs (16 atoms): 380 to 469 s each on 8 vCPUs (AMD EPYC, Intel Xeon).", "ωB97X-D3(BJ) relaxations of an anion, with its vibrations, and its single points in four functionals and with spin–orbit coupling, in PySCF, 2 runs (16 atoms): 386 to 639 s each on 8 vCPUs (AMD EPYC).", "ωB97X-D3(BJ) relaxations of a cation, with a single point in ωB97M-V, in PySCF (16 atoms): 28 s on 4 vCPUs (AMD EPYC)."]}